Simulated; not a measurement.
{"formula": "SiO2", "space_group": "I-43m", "property": "large polarons", "method": {"name": "r²SCAN, by Fröhlich's model and Feynman's solution of it, from the band masses, the Born charges and the vibrations at Γ", "program": "dft", "known_error": "In our tests on six simple semiconductors and halides, the electrons' coupling lay within 20% of the value that follows from measurements in five (listed by Devreese, arXiv:cond-mat/0004497) and was half of it in CuCl (whose measured phonon we took from memory), and holes, edges of d or f bands and compounds of Pb, Bi or Po weren't tested."}, "notes": ["Masses are in electron masses, at the polar phonons' energy from each band edge, and α is the Fröhlich coupling. The model leaves out short-range forces, which can trap a carrier whatever its α.", "The remaining notes are on the crystal's structure and ground state.", "The gap in r²SCAN is typically 20 to 30% too narrow, by our tests."], "caution": "Some of these results are doubtful; see the notes after them.", "values": {"electron_frohlich_coupling": 1.95, "electron_polaron_binding_meV": 208, "electron_polaron_mass_m_e": 0.91, "hole_frohlich_coupling": 6.31, "hole_polaron_binding_meV": null, "hole_polaron_mass_m_e": null, "mean_longitudinal_polar_phonon_meV": 104}, "structure": {"cell": {"a": 8.774}, "sites": [["Si", "12d", 0.25, 0.5, 0], ["O", "24g", 0.1452, 0.1452, 0.4597]], "relaxed_in": "r²SCAN", "starting_structure": "a calculated one from the Materials Project"}, "ground_state": {"method": "r²SCAN", "program": "dft", "energy_above_hull_meV_per_atom": 16, "magnetic_order": "none"}, "notes_on_the_results": {"notes": ["ε∞ is 1.88 and ε₀ is 3.12, and 1/ε∞ − 1/ε₀, as a mean over directions, is 0.210. The longitudinal polar modes that screen most lie between 62 and 152 meV.", "Electrons, at Γ: the conductivity mass is 0.63, and α uses ⟨√m⟩² = 0.63. Summed over the polar modes, α is 1.95, and with a mean phonon of 104 meV the length √(ħ/2mω) is 7.7 Å. The polaron is bound by 208 meV, and its mass is 0.91.", "Holes, at H: the conductivity mass is 11, and α uses ⟨√m⟩² = 6.5, over 3 bands. Summed over the polar modes, α is 6.31, and with a mean phonon of 104 meV the length √(ħ/2mω) is 2.4 Å. The polaron is bound by 739 meV, and its mass is 99. The bands' mixing, which is left out, would make the polaron heavier. By direction and band, the masses run from about 2.7 to 23 or more, so one mass stands for them only roughly. The polaron's binding and mass count as no value, since so strongly coupled a carrier may well trap itself and hop, which a large polaron's model doesn't describe.", "The remaining notes are on the crystal's structure and ground state.", "The crystal lies 16 meV per atom above another structure of this formula, a measured one (COD 9005017) in space group P3_221."]}, "run_times": {"this_property": ["r²SCAN DFPT Γ-point phonons, permittivity and Born charges with their ground state (18 atoms, 3×3×3 k-mesh, further k-points of its own for the field's response): 17 s on 16 vCPUs (Intel Xeon).", "r²SCAN single point with band energies, 2 runs (18 atoms, 3×3×3 k-mesh, bands at 49 k-points): 10 to 15 s each on 16 vCPUs.", "Together these used 11 vCPU-minutes."]}}